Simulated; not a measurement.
{"property": "core-level binding energies and their shifts (XPS)", "surface": "bare CoSi₂(111), ending in a Si–Co–Si trilayer", "species": "H (hydrogen atom), adsorbed whole. It is bonded to 1 Co of the surface.", "structure_from": "r²SCAN+rVV10 in our DFT code relaxed it, after a search with a learned potential. It's the lowest structure found in which the adsorbate stays whole, and its reactions, which may lead lower, weren't searched for. In that functional it lies at -2.95 eV from the clean slab and the free adsorbate.", "series": ["Core levels after adsorption of single atoms on bare CoSi₂(111), ending in a Si–Co–Si trilayer, changing the element", "Core levels after adsorption of H on bare silicides and aluminides, changing the compound"], "slab": "The slab was cut from the bulk crystal, with 3 Si–Co–Si trilayers. The lowest is held at the bulk's places. Here its cell has 54 Si, 27 Co and H in all, on 1.10 nm², which makes 0.91 of the added species per nm².", "definition": "A binding energy is the energy that takes one electron out of that atom's core shell, with the other electrons relaxed and the nuclei held, as in the main line of an X-ray photoelectron spectrum (XPS). It counts from the Fermi level. For a shift from a gas, the clean face's work function is added. A shift is this line less the other, so that a positive one is a higher binding energy. Its initial-state part is the change in the depth of the shell's Kohn–Sham level without a hole, and its final-state part is the rest, which is negative where the hole is better screened. Satellites, multiplets and vibrations are left out.", "method": "Plane-wave PAW DFT in VASP 6.6.1, in r²SCAN, RPBE and PBEsol, all on that one structure, with a cutoff of 450 eV, real-space projectors, Gaussian smearing of 0.15 eV, a shifted 3×3 mesh, and the Coulomb kernel cut off across the vacuum. The PAW files are Si_GW, Co and H. Each energy is the difference of two self-consistent total energies, with and without the hole (ΔSCF). The hole is spherical and has no spin, and the rest of the core is frozen. The runs have no spin. The electron goes to the Fermi level. Our own classical correction, for a charge and its mirror image with the calculated dipole, takes out the repulsion of the hole's periodic images. Charges are Bader's, from critic2, and count the hole's own. They're only a rough guide to a shift, since a hole makes its atom's basin swell, and the border between two atoms of one element moves easily. So a species' gain of Bader electrons overstates what the hole draws from the slab, most of all where its atom is bonded to the surface. A bond here is a distance within about 0.4 Å of the sum of two covalent radii.", "scale": "The calculation gives only differences, so each functional is made to match one measured line of each element, which no shift depends on: Co 2p3/2 at 778.06 eV from the Fermi level in CoTe₂ (as given by Shelke et al., 2025); Si 2p3/2 at 107.1 eV in SiH4 gas (our estimate from the 107.3 eV that Ozaki et al., 2016 give for Si 2p, which we take for the doublet's centre).", "known_errors": "Our lab check was on faces of metals, clean and with atoms or small molecules. r²SCAN missed 19 measured shifts of the substrate's own top atoms by 0.07 eV on average, or 20% of their mean size (RPBE by 0.06 eV and PBEsol by 0.06 eV), and by 0.1 at most, and had the right sign in 15 of the 15 of 0.2 eV or more. It missed 34 binding energies by 0.20 eV on average, or 0.05% (RPBE by 0.26 eV and PBEsol by 0.27 eV), and by 0.7 at most. In a change of those from one species or surface to another it missed by 0.29 eV, or 23% of the changes' mean size. That met our own marks. It had no case like this one, with such a species on this sort of substrate, so these values' errors may be larger. The scale of Co is set in a metallic crystal, and carries over to other materials less well. On such scales r²SCAN's binding energies of gases were off from measurements by -0.1 to +0.1 eV for Sn, -1.2 to -0.3 eV for Ti, -1.1 to -0.3 eV for Cr, +0.3 to +0.4 eV for Fe and +0.2 to +0.9 eV for Co (at most 0.3%), and no other element was tested. A distance between such a line and another element's has that error too, and shifts between like compounds should be surer. On the molecules by which we chose the PAW files, r²SCAN's shifts differed on average from those of all-electron PySCF, whose whole core relaxes, by 0.04 eV for Co (5%; 2 molecules; 0.17 eV in the final-state part alone) and 0.18 eV for Si (7%; 6 molecules; 0.11 eV in the final-state part alone). In tests on Al, Cu or Ru, a line moved by 0.02 eV on average and 0.07 at most with the holes twice as far apart, at the same coverage (6 holes, in PBEsol); by 0.01 eV on average and 0.02 at most with a finer k-mesh (6 holes, in PBEsol); by 0.04 eV on average and 0.14 at most with a cutoff of 600 eV and exact projectors (6 holes, in r²SCAN). At the top of a tall species the holes' distance moved one by 0.11 eV. No thicker slab of a metal was tested. No shift of a surface species from a free molecule was checked against measurements, and such a one also has the error of the face's vacuum level. The lines are for this coverage, and include the field of the species in the other cells. In three PBEsol tests outside metals, a quarter of the coverage moved a line by 0.14 to 0.37 eV, or 14 to 27% of the species' change to the vacuum level. A line also depends on its structure: bonds 0.02 Å shorter moved one molecule's Hf 4f by 0.22 eV.", "substrate": {"about": "Its own lines are of a hole in a supercell of 81 atoms of the bulk crystal, at the slab's calculated lattice. The scales' crystals have lattices of their own, so even a pure metal's line can differ a little from the one that sets its scale.", "binding_energy_eV": {"Co 2p3/2": {"r²SCAN": 778.54, "RPBE": 778.61, "PBEsol": 778.59}, "Si 2p3/2": {"r²SCAN": 99.39, "RPBE": 99.5, "PBEsol": 99.58}}, "clean_face's_work_function_eV": {"r²SCAN": 5.29, "RPBE": 5.06, "PBEsol": 5.2}, "work_function_with_the_species_in_r²SCAN_eV": 5.23}, "lines": [{"line": "Co 2p3/2", "atom": "Co1", "which_is": "surface Co bonded to H and 7 Si", "atoms_like_it_with_itself": 1, "bond_lengths_ang": {"H": [1.59], "Si": "2.27 to 2.37"}, "height_over_the_clean_face's_outermost_heavy_atom_ang": -0.5, "binding_energy_eV": {"r²SCAN": 778.41, "RPBE": 778.47, "PBEsol": 778.47}, "shifts": [{"from": "the substrate's own line", "eV": {"r²SCAN": -0.13, "RPBE": -0.14, "PBEsol": -0.13}, "initial-state_part_in_r²SCAN_eV": 0.02, "final-state_part_in_r²SCAN_eV": -0.15}], "in_r²SCAN": {"bader_charge_without_and_with_the_hole_e": [-0.91, -0.66], "correction_for_the_hole's_images_already_included_eV": 0.0}}], "agreement_of_the_functionals": {"shifts_whose_sign_they_agree_on": 1, "shifts_whose_sign_they_disagree_on": 0, "their_mean_span": "0.01 eV, or 7% of the shifts' mean size"}, "clean_face's_top_atoms'_binding_energies_in_r²SCAN_eV": ["Co bonded to 7 Si, 0.7 Å deep: 778.24"], "structure": {"about": "In Å, with z along the outward normal. The atoms with lines are numbered, and the rest of the species and the slab's nearest atoms follow.", "cell_ang": [[11.259, 0.0, 0.0], [-5.629, 9.75, 0.0], [0.0, 0.0, 19.0]], "atoms": ["Co1 0.00 0.00 0.00", "H 0.63 -0.36 1.42", "Si -0.01 2.21 0.53", "Si -1.92 -1.10 0.53", "Si 1.91 -1.10 0.55", "Si -1.86 1.07 -0.90", "Si 1.88 1.07 -0.91", "Si 0.01 -2.16 -0.91", "Si 0.00 0.00 -2.37"]}, "run_times": ["the ground state of a slab in VASP, in PBEsol and then RPBE and then r²SCAN (82 atoms): 1,272 s on 16 vCPUs (AMD EPYC).", "a core hole of a slab in VASP, in PBEsol and then RPBE and then r²SCAN (82 atoms): 1,428 s on 16 vCPUs (AMD EPYC)."]}